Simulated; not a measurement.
{"subject": "A step of wet etching: the Si–N bond of SiF₃–N(CH₃)SiH₃, attacked in water by HF, with 3 further water molecules", "context": "The cluster is a free molecule that stands for one site of SiCN, with no lattice to hold it. The etchant is met in dilute HF. Clusters and etchants are crossed systematically, so this needn't be a workable etch, and one step's rate isn't a film's etch rate.", "cluster_smiles": "C[N:2]([SiH3])[Si:1](F)(F)F", "etchant_smiles": "[FH:3]", "numbered_atoms": "1 is the centre, 2 leaves it, and 3 or an atom like it attacks. Protons on N, O, S and halogens are free to move, so the names are of the starting forms.", "total_charge": 0, "method": {"search": "A learned potential (OrbMol-v2), with a correction for the solvent that we fitted to DFT, searched at random for the complexes, intermediates and saddles, with protons passing directly or by way of the other molecules. It kept only paths on which the named etchant breaks the named bond, though a water may bind the centre too, and which leave the cluster's other bonds whole. So an attack by another of the molecules, on another bond or on a capping group may be faster. Most of that search ran on a quicker network that we taught to copy the potential, which then refined the lowest. All structures are closed shells, so no path by way of radicals, or of the solid's own electrons and holes, was searched.", "structures_and_vibrations": "B3LYP-D4 in PySCF, in a C-PCM continuum of water with SMD's radii (but at least 2 Å for metals), then converged the lowest candidates, followed each saddle downhill to both its ends by relaxations in short steps, and gave the vibrations, by differences of its forces. Its basis is def2-SVP on H to F, and def2-TZVP on heavier atoms without the main groups' f functions, with diffuse functions on N, chalcogens and halogens. Every structure, vibration and energy here is from DFT or beyond. ", "energies": "Final energies are single points by PySCF, in the def2-TZVPD basis with density fitting, in SMD's continuum of water at 25 °C, with SMD18's radii for Br and I and at least 2 Å for each metal. Elements past Kr have def2's scalar-relativistic core potentials, and there is no other relativity, no spin–orbit coupling and no counterpoise correction. The second continuum is C-PCM, with 1.2 times the van der Waals radii (1.32 Å for H, and at least 2.4 Å for metals) and no surface tensions. The values in a vacuum are on the same structures. There most ions with two or more negative charges don't bind their last electrons, which only the basis holds in. CCSD(T) is a composite estimate of its basis limit in a vacuum, with ωB97M-V's solvation energy added: Hartree–Fock in quadruple zeta, MP2's correlation extrapolated from triple and quadruple zeta (both by PySCF), and Psi4's DLPNO-CCSD(T) less its local MP2 in triple zeta, with its normal cut-offs, but for a tight one on pairs and looser ones on triples. The bases are jun-cc-pV(n+d)Z for H, B to F and Al to Cl, cc-pwCVnZ for the d block, and aug-cc-pwCVnZ less its highest diffuse shell for the heavier p block, with core potentials from Cu on. The d block's outer cores and the heavier p block's d shells are correlated, and other cores are frozen. On 14 small reactions of ours, the local approximation was 0.014 eV (0.6% of their mean size) from canonical CCSD(T) on average, and at most 0.04 eV (3%), and bound every complex a little too weakly.", "charges_and_bond_orders": "Charges, Wiberg's bond orders (both in intrinsic atomic orbitals) and frontier levels are ωB97M-V's in SMD. Atoms are numbered by their lines in that point's own structure, and angles are in degrees.", "free_energies": "A free energy adds to each method's energy the zero-point and thermal terms of a rigid rotor and harmonic oscillator, with Grimme's free-rotor entropy for soft modes, at 1 mol/L. Each state is the lowest arrangement that was found for it, with no symmetry number or entropy of conformers, so values are for one bond. Changes of conformer and of hydrogen bonds, the moves of protons away from an intermediate's centre or within the reactants' and products' complexes, and a metal's uptake of water are all taken to be fast.", "barriers_and_rates": "The barrier is the largest rise in free energy along the path, from the separate reactants, their complex, or any intermediate that is reached before that rise's top. B3LYP-D4, with estimated thermal terms, judges which minima off the path are so reached. But where such a minimum seemed deep enough to raise the barrier, and its way in lay within about 30 kJ/mol of that top, ωB97M-V at 25 °C settles it for all methods. Every method's barrier is along the path that is lowest by ωB97M-V, which needn't be its own lowest. Rates are Eyring's, with no tunnelling or recrossing. The continuum is that of pure water at 25 °C at every temperature, which is a rough stand-in for a hot or concentrated bath, and its own entropy is counted in the energy. Bringing molecules together costs a gas's entropy here, so a barrier from the separate reactants probably grows too fast with temperature, by roughly 15 kJ/mol in 100 K, and these rates give no reliable activation energy."}, "known_errors": "These calculations missed their check against measurements, in every method. On 31 measured rates of molecules in water, ωB97M-V's barriers are 13 kJ/mol (17%) off on average, which is over a hundredfold in rate. It orders 49 of 53 clearly different pairs of molecules' rates rightly, but its differences are about as far off as the measured ones are large. Against 19 etch rates of Si, Ge and their compounds, each taken as one site's barrier, it's 27 kJ/mol (30%) off, and orders only 16 of 21 clear pairs rightly, so it doesn't predict selectivities. Its 22 activation energies are 30 kJ/mol (51%) too low on average. No molecule tested an oxidation, fluoride's attack on Si, or any bond of Si or Ge but Si–O, and nothing tested HfO₂, ZrO₂, a low-k film or any III–V compound but AlN. For Si–N bonds, ωB97M-V's barriers are 38 kJ/mol (40%) too low on average against six etch rates of silicon nitride, and they wrongly make it faster than silica in dilute HF. In our own tests, three new searches in place of the one, with an earlier and less thorough way of following them up, moved 102 barriers by 4 kJ/mol (6%) on average, 13 of them by over 10, and by at most 26. Converging and vibrating the structures again in a triple-zeta basis on every atom moved 21 smaller cases' barriers by 1.2 kJ/mol (1.4%) on average, and by at most 4. The forces leave out the grid's response. Adding it, on a finer grid, moved 34 structures' free energies by 0.3 kJ/mol on average (0.4% of a typical barrier), and by at most 3.", "separate_reactants": {"about": "The zero of every level is the cluster alone at 1 mol/L, and the etchant together with its waters at 1 mol/L, each in the continuum.", "cluster": {"centre": "Si4", "centre's_charge": 2.08, "centre's_neighbours": [{"atoms": "Si4–N2", "group": "N(C)(Si), which leaves", "length_ang": 1.668, "bond_order": 0.84, "charge": -1.05, "hydrogen_bonds_accepted": 0}, {"atoms": "Si4–F5", "group": "F", "length_ang": 1.59, "bond_order": 0.66, "charge": -0.57, "hydrogen_bonds_accepted": 0, "angle_from_the_leaving_atom": 112}, {"atoms": "Si4–F6", "group": "F", "length_ang": 1.596, "bond_order": 0.65, "charge": -0.57, "hydrogen_bonds_accepted": 0, "angle_from_the_leaving_atom": 114}, {"atoms": "Si4–F7", "group": "F", "length_ang": 1.596, "bond_order": 0.65, "charge": -0.57, "hydrogen_bonds_accepted": 0, "angle_from_the_leaving_atom": 114}], "highest_filled_eV": -10.039, "lowest_empty_eV": 0.793, "imaginary_modes_counted_as_real_per_cm": ["41i"]}, "etchant_with_its_waters": {"molecules": "HF + 3 H₂O", "highest_filled_eV": -11.694}}, "mechanism": "associative: the centre takes a new group, and the bond breaks afterwards", "lowest_path_found": [{"point": "the reactants' complex", "molecules": "Si₂CH₆NF₃ + HF + 3 H₂O", "free_energy_at_25_C_kJ_per_mol": {"ωB97M-V": 30.3, "PBE0-D3(BJ)": 32.3, "r²SCAN-D4": 29.0, "LC-ωPBE-D3(BJ)": 31.6, "CCSD(T)": 34.2, "ωB97M-V in C-PCM": 35.3}, "energy_without_thermal_terms_by_ωB97M-V_kJ_per_mol": -21.1, "centre": "Si4", "centre's_charge": 2.06, "centre's_neighbours": [{"atoms": "Si4–N2", "group": "N(C)(Si), which leaves", "length_ang": 1.669, "bond_order": 0.84, "charge": -1.05, "hydrogen_bonds_accepted": 0}, {"atoms": "Si4–F5", "group": "F", "length_ang": 1.599, "bond_order": 0.65, "charge": -0.57, "hydrogen_bonds_accepted": 0, "angle_from_the_leaving_atom": 112}, {"atoms": "Si4–F6", "group": "F", "length_ang": 1.595, "bond_order": 0.65, "charge": -0.57, "hydrogen_bonds_accepted": 0, "angle_from_the_leaving_atom": 116}, {"atoms": "Si4–F7", "group": "F", "length_ang": 1.589, "bond_order": 0.66, "charge": -0.56, "hydrogen_bonds_accepted": 0, "angle_from_the_leaving_atom": 113}]}, {"point": "saddle 1", "what": "Between the two ends of its descents, Si4–F8 forms and H18 moves from F8 to O10.", "unstable_mode_per_cm": "159i", "that_mode_mostly_changes": ["Si4–F8", "F8–H18", "O10–H18"], "free_energy_at_25_C_kJ_per_mol": {"ωB97M-V": 33.6, "PBE0-D3(BJ)": 38.8, "r²SCAN-D4": 31.2, "LC-ωPBE-D3(BJ)": 35.8, "CCSD(T)": 44.0, "ωB97M-V in C-PCM": 43.9}, "energy_without_thermal_terms_by_ωB97M-V_kJ_per_mol": -13.9, "centre": "Si4", "centre's_charge": 2.03, "centre's_neighbours": [{"atoms": "Si4–N2", "group": "N(C)(Si), which leaves", "length_ang": 1.682, "bond_order": 0.82, "charge": -1.04, "hydrogen_bonds_accepted": 0}, {"atoms": "Si4–F5", "group": "F", "length_ang": 1.598, "bond_order": 0.65, "charge": -0.57, "hydrogen_bonds_accepted": 0, "angle_from_the_leaving_atom": 118}, {"atoms": "Si4–F6", "group": "F", "length_ang": 1.62, "bond_order": 0.61, "charge": -0.59, "hydrogen_bonds_accepted": 0, "angle_from_the_leaving_atom": 105}, {"atoms": "Si4–F7", "group": "F", "length_ang": 1.602, "bond_order": 0.64, "charge": -0.57, "hydrogen_bonds_accepted": 0, "angle_from_the_leaving_atom": 121}, {"atoms": "Si4–F8", "group": "F", "length_ang": 2.424, "bond_order": 0.13, "charge": -0.6, "hydrogen_bonds_accepted": 1, "angle_from_the_leaving_atom": 81}], "other_changing_bonds": [{"atoms": "F8–H18", "length_ang": 1.179, "bond_order": 0.37}, {"atoms": "O10–H18", "length_ang": 1.169, "bond_order": 0.46}]}, {"point": "intermediate 1", "what": "an adduct", "molecules": "Si₂CH₆NF₄⁻ + H₃O⁺ + 2 H₂O", "free_energy_at_25_C_kJ_per_mol": {"ωB97M-V": 8.7, "PBE0-D3(BJ)": 10.5, "r²SCAN-D4": 1.9, "LC-ωPBE-D3(BJ)": 8.5, "CCSD(T)": 20.3, "ωB97M-V in C-PCM": 23.5}, "energy_without_thermal_terms_by_ωB97M-V_kJ_per_mol": -55.9, "centre": "Si4", "centre's_charge": 1.99, "centre's_neighbours": [{"atoms": "Si4–N2", "group": "N(C)(Si), which leaves", "length_ang": 1.743, "bond_order": 0.72, "charge": -1.02, "hydrogen_bonds_accepted": 1}, {"atoms": "Si4–F5", "group": "F", "length_ang": 1.639, "bond_order": 0.6, "charge": -0.6, "hydrogen_bonds_accepted": 0, "angle_from_the_leaving_atom": 123}, {"atoms": "Si4–F6", "group": "F", "length_ang": 1.641, "bond_order": 0.59, "charge": -0.6, "hydrogen_bonds_accepted": 0, "angle_from_the_leaving_atom": 122}, {"atoms": "Si4–F7", "group": "F", "length_ang": 1.704, "bond_order": 0.49, "charge": -0.63, "hydrogen_bonds_accepted": 0, "angle_from_the_leaving_atom": 90}, {"atoms": "Si4–F8", "group": "F", "length_ang": 1.712, "bond_order": 0.49, "charge": -0.6, "hydrogen_bonds_accepted": 1, "angle_from_the_leaving_atom": 94}]}, {"point": "saddle 2", "what": "Between the two ends of its descents, H24 moves from O11 to N2.", "unstable_mode_per_cm": "914i", "that_mode_mostly_changes": ["N2–H24", "O11–H24"], "free_energy_at_25_C_kJ_per_mol": {"ωB97M-V": 8.5, "PBE0-D3(BJ)": 8.8, "r²SCAN-D4": -1.0, "LC-ωPBE-D3(BJ)": 8.2, "CCSD(T)": 16.7, "ωB97M-V in C-PCM": 20.1}, "energy_without_thermal_terms_by_ωB97M-V_kJ_per_mol": -50.0, "note": "By ωB97M-V, with the thermal terms, it lies under a neighbouring minimum, and so is no barrier from that side.", "centre": "Si4", "centre's_charge": 2.02, "centre's_neighbours": [{"atoms": "Si4–N2", "group": "N(C)(Si), which leaves", "length_ang": 1.794, "bond_order": 0.63, "charge": -0.94, "hydrogen_bonds_accepted": 1}, {"atoms": "Si4–F5", "group": "F", "length_ang": 1.69, "bond_order": 0.51, "charge": -0.62, "hydrogen_bonds_accepted": 0, "angle_from_the_leaving_atom": 91}, {"atoms": "Si4–F6", "group": "F", "length_ang": 1.629, "bond_order": 0.62, "charge": -0.59, "hydrogen_bonds_accepted": 0, "angle_from_the_leaving_atom": 120}, {"atoms": "Si4–F7", "group": "F", "length_ang": 1.643, "bond_order": 0.6, "charge": -0.58, "hydrogen_bonds_accepted": 1, "angle_from_the_leaving_atom": 118}, {"atoms": "Si4–F8", "group": "F", "length_ang": 1.694, "bond_order": 0.52, "charge": -0.61, "hydrogen_bonds_accepted": 1, "angle_from_the_leaving_atom": 93}], "other_changing_bonds": [{"atoms": "N2–H24", "length_ang": 1.349, "bond_order": 0.37}, {"atoms": "O11–H24", "length_ang": 1.186, "bond_order": 0.46}]}, {"point": "intermediate 2", "what": "an adduct", "molecules": "Si₂CH₇NF₄ + 3 H₂O", "free_energy_at_25_C_kJ_per_mol": {"ωB97M-V": -28.2, "PBE0-D3(BJ)": -19.6, "r²SCAN-D4": -28.3, "LC-ωPBE-D3(BJ)": -25.2, "CCSD(T)": -26.7, "ωB97M-V in C-PCM": -24.0}, "energy_without_thermal_terms_by_ωB97M-V_kJ_per_mol": -90.5, "centre": "Si4", "centre's_charge": 2.04, "centre's_neighbours": [{"atoms": "Si4–N2", "group": "NH(C)(Si), which leaves", "length_ang": 1.926, "bond_order": 0.48, "charge": -0.81, "hydrogen_bonds_accepted": 0}, {"atoms": "Si4–F5", "group": "F", "length_ang": 1.673, "bond_order": 0.56, "charge": -0.59, "hydrogen_bonds_accepted": 1, "angle_from_the_leaving_atom": 177}, {"atoms": "Si4–F6", "group": "F", "length_ang": 1.62, "bond_order": 0.61, "charge": -0.59, "hydrogen_bonds_accepted": 0, "angle_from_the_leaving_atom": 89}, {"atoms": "Si4–F7", "group": "F", "length_ang": 1.617, "bond_order": 0.61, "charge": -0.58, "hydrogen_bonds_accepted": 0, "angle_from_the_leaving_atom": 90}, {"atoms": "Si4–F8", "group": "F", "length_ang": 1.627, "bond_order": 0.59, "charge": -0.58, "hydrogen_bonds_accepted": 0, "angle_from_the_leaving_atom": 87}]}, {"point": "saddle 3", "what": "Between the two ends of its descents, Si4–O11 forms.", "unstable_mode_per_cm": "80i", "that_mode_mostly_changes": ["Si4–O11"], "free_energy_at_25_C_kJ_per_mol": {"ωB97M-V": -16.9, "PBE0-D3(BJ)": -4.4, "r²SCAN-D4": -16.0, "LC-ωPBE-D3(BJ)": -10.8, "CCSD(T)": -13.3, "ωB97M-V in C-PCM": -13.1}, "energy_without_thermal_terms_by_ωB97M-V_kJ_per_mol": -83.2, "centre": "Si4", "centre's_charge": 2.03, "centre's_neighbours": [{"atoms": "Si4–N2", "group": "NH(C)(Si), which leaves", "length_ang": 1.933, "bond_order": 0.48, "charge": -0.8, "hydrogen_bonds_accepted": 0}, {"atoms": "Si4–F5", "group": "F", "length_ang": 1.669, "bond_order": 0.56, "charge": -0.6, "hydrogen_bonds_accepted": 1, "angle_from_the_leaving_atom": 171}, {"atoms": "Si4–F6", "group": "F", "length_ang": 1.63, "bond_order": 0.6, "charge": -0.59, "hydrogen_bonds_accepted": 0, "angle_from_the_leaving_atom": 87}, {"atoms": "Si4–F7", "group": "F", "length_ang": 1.616, "bond_order": 0.61, "charge": -0.59, "hydrogen_bonds_accepted": 0, "angle_from_the_leaving_atom": 93}, {"atoms": "Si4–F8", "group": "F", "length_ang": 1.635, "bond_order": 0.58, "charge": -0.58, "hydrogen_bonds_accepted": 0, "angle_from_the_leaving_atom": 87}, {"atoms": "Si4–O11", "group": "OH₂", "length_ang": 3.012, "bond_order": 0.05, "charge": -0.77, "hydrogen_bonds_accepted": 1, "angle_from_the_leaving_atom": 87}]}, {"point": "intermediate 3", "what": "an adduct", "molecules": "Si₂CH₉NOF₄ + 2 H₂O", "free_energy_at_25_C_kJ_per_mol": {"ωB97M-V": -55.7, "PBE0-D3(BJ)": -42.0, "r²SCAN-D4": -56.2, "LC-ωPBE-D3(BJ)": -53.1, "CCSD(T)": -47.0, "ωB97M-V in C-PCM": -48.2}, "energy_without_thermal_terms_by_ωB97M-V_kJ_per_mol": -133.5, "centre": "Si4", "centre's_charge": 1.97, "centre's_neighbours": [{"atoms": "Si4–N2", "group": "NH(C)(Si), which leaves", "length_ang": 1.974, "bond_order": 0.43, "charge": -0.78, "hydrogen_bonds_accepted": 0}, {"atoms": "Si4–F5", "group": "F", "length_ang": 1.663, "bond_order": 0.55, "charge": -0.62, "hydrogen_bonds_accepted": 0, "angle_from_the_leaving_atom": 91}, {"atoms": "Si4–F6", "group": "F", "length_ang": 1.692, "bond_order": 0.52, "charge": -0.6, "hydrogen_bonds_accepted": 1, "angle_from_the_leaving_atom": 175}, {"atoms": "Si4–F7", "group": "F", "length_ang": 1.674, "bond_order": 0.53, "charge": -0.64, "hydrogen_bonds_accepted": 0, "angle_from_the_leaving_atom": 88}, {"atoms": "Si4–F8", "group": "F", "length_ang": 1.681, "bond_order": 0.51, "charge": -0.62, "hydrogen_bonds_accepted": 0, "angle_from_the_leaving_atom": 89}, {"atoms": "Si4–O9", "group": "OH₂", "length_ang": 1.877, "bond_order": 0.41, "charge": -0.71, "hydrogen_bonds_accepted": 0, "angle_from_the_leaving_atom": 85}]}, {"point": "saddle 4", "what": "Between the two ends of its descents, Si4–N2 breaks and H20 moves from O9 to O10.", "unstable_mode_per_cm": "58i", "that_mode_mostly_changes": ["N2–Si4"], "free_energy_at_25_C_kJ_per_mol": {"ωB97M-V": -6.3, "PBE0-D3(BJ)": -1.0, "r²SCAN-D4": -13.3, "LC-ωPBE-D3(BJ)": -3.8, "CCSD(T)": 5.8, "ωB97M-V in C-PCM": 8.8}, "energy_without_thermal_terms_by_ωB97M-V_kJ_per_mol": -72.2, "centre": "Si4", "centre's_charge": 2.05, "centre's_neighbours": [{"atoms": "Si4–N2", "group": "NH(C)(Si), which leaves", "length_ang": 3.159, "bond_order": 0.04, "charge": -0.85, "hydrogen_bonds_accepted": 0}, {"atoms": "Si4–F5", "group": "F", "length_ang": 1.68, "bond_order": 0.54, "charge": -0.64, "hydrogen_bonds_accepted": 0, "angle_from_the_leaving_atom": 86}, {"atoms": "Si4–F6", "group": "F", "length_ang": 1.643, "bond_order": 0.59, "charge": -0.6, "hydrogen_bonds_accepted": 0, "angle_from_the_leaving_atom": 67}, {"atoms": "Si4–F7", "group": "F", "length_ang": 1.689, "bond_order": 0.51, "charge": -0.61, "hydrogen_bonds_accepted": 1, "angle_from_the_leaving_atom": 85}, {"atoms": "Si4–F8", "group": "F", "length_ang": 1.629, "bond_order": 0.59, "charge": -0.61, "hydrogen_bonds_accepted": 0, "angle_from_the_leaving_atom": 174}, {"atoms": "Si4–O9", "group": "OH", "length_ang": 1.696, "bond_order": 0.64, "charge": -0.83, "hydrogen_bonds_accepted": 1, "angle_from_the_leaving_atom": 76}], "other_changing_bonds": [{"atoms": "O9–H20", "length_ang": 1.456, "bond_order": 0.22}, {"atoms": "O10–H20", "length_ang": 1.051, "bond_order": 0.6}]}, {"point": "the products' complex", "molecules": "SiHOF₄⁻ + SiCH₈N⁺ + 2 H₂O", "free_energy_at_25_C_kJ_per_mol": {"ωB97M-V": -78.2, "PBE0-D3(BJ)": -71.4, "r²SCAN-D4": -79.4, "LC-ωPBE-D3(BJ)": -76.6, "CCSD(T)": -75.9, "ωB97M-V in C-PCM": -74.9}, "energy_without_thermal_terms_by_ωB97M-V_kJ_per_mol": -143.5, "centre": "Si4", "centre's_charge": 2.05, "centre's_neighbours": [{"atoms": "Si4–N2", "group": "NH₂(C)(Si), which leaves", "length_ang": 3.912, "bond_order": 0, "charge": -0.65, "hydrogen_bonds_accepted": 0}, {"atoms": "Si4–F5", "group": "F", "length_ang": 1.711, "bond_order": 0.48, "charge": -0.61, "hydrogen_bonds_accepted": 1}, {"atoms": "Si4–F6", "group": "F", "length_ang": 1.631, "bond_order": 0.6, "charge": -0.6, "hydrogen_bonds_accepted": 0}, {"atoms": "Si4–F7", "group": "F", "length_ang": 1.686, "bond_order": 0.53, "charge": -0.64, "hydrogen_bonds_accepted": 0}, {"atoms": "Si4–F8", "group": "F", "length_ang": 1.633, "bond_order": 0.6, "charge": -0.6, "hydrogen_bonds_accepted": 0}, {"atoms": "Si4–O11", "group": "OH", "length_ang": 1.663, "bond_order": 0.7, "charge": -0.89, "hydrogen_bonds_accepted": 1}]}], "barrier": {"at_25_C_kJ_per_mol": {"ωB97M-V": 49.4, "PBE0-D3(BJ)": 41.1, "r²SCAN-D4": 42.9, "LC-ωPBE-D3(BJ)": 49.3, "CCSD(T)": 52.8, "ωB97M-V in C-PCM": 57.0}, "range_over_the_methods_kJ_per_mol": 15.9, "that_range_as_percent_of_ωB97M-V's_barrier": 32, "by_ωB97M-V_it_runs": "from intermediate 3 to saddle 4", "its_parts_by_ωB97M-V_kJ_per_mol": {"energy_in_a_vacuum": 92.6, "the_continuum": -31.4, "zero_point_energy": -8.3, "thermal_enthalpy": 0.4, "minus_T_times_entropy": -3.9}, "the_same_rise_by_the_structures'_B3LYP-D4_kJ_per_mol": 42.0}, "rates": [{"celsius": 25, "barrier_by_ωB97M-V_kJ_per_mol": 49.4, "log10_of_the_rate_per_second_with_1_mol_per_L_of_etchant": {"ωB97M-V": 4.1, "PBE0-D3(BJ)": 5.6, "r²SCAN-D4": 5.3, "LC-ωPBE-D3(BJ)": 4.2, "CCSD(T)": 3.5, "ωB97M-V in C-PCM": 2.8}}, {"celsius": 80, "barrier_by_ωB97M-V_kJ_per_mol": 49.1, "log10_of_the_rate_per_second_with_1_mol_per_L_of_etchant": {"ωB97M-V": 5.6, "PBE0-D3(BJ)": 5.8, "r²SCAN-D4": 6.6, "LC-ωPBE-D3(BJ)": 5.6, "CCSD(T)": 5.0, "ωB97M-V in C-PCM": 4.5}}], "net_reaction": {"about": "That bond's reaction with the neutral reagent, between separate molecules in the continuum with no explicit water, each at 1 mol/L but for water, which is pure. Against eight measured equilibria, ωB97M-V's net reactions are 28 kJ/mol (109%) too favourable for the four in which HF replaces a borate's OH, and 6 (47%) off on average for the rest. Against the NBS tables (Wagman et al., J. Phys. Chem. Ref. Data 11, Suppl. 2, 1982), ωB97M-V in SMD hydrates a lone HF 14 kJ/mol (43%) too weakly, and a water 4 kJ/mol (16%) too strongly, which by itself makes the side with HF too high.", "smiles": "CN([SiH3])[Si](F)(F)F + F >> CN[SiH3] + F[Si](F)(F)F", "free_energy_at_25_C_kJ_per_mol": {"ωB97M-V": -46.4, "PBE0-D3(BJ)": -44.9, "r²SCAN-D4": -53.7, "LC-ωPBE-D3(BJ)": -40.8, "CCSD(T)": -49.1, "ωB97M-V in C-PCM": -47.5}, "energy_without_thermal_terms_by_ωB97M-V_kJ_per_mol": -39.8}, "other_saddles_or_held_points": {"about": "These are the structures' own B3LYP-D4 energies, with no thermal terms, above the reactants' complex. None is on the paths above.", "list": [{"between": ["intermediate 3", "an adduct"], "is_a_saddle": true, "energy_kJ_per_mol": -49.8, "changing_bonds_ang": ["O–H 1.07", "O–H 1.41", "O–H 2.21"]}, {"between": ["intermediate 3", "an adduct"], "is_a_saddle": true, "energy_kJ_per_mol": -26.4, "changing_bonds_ang": ["Si–F 2.82", "F–H 1.03", "O–H 1.38"]}, {"between": ["the products' complex", "an adduct"], "is_a_saddle": true, "energy_kJ_per_mol": -20.4, "changing_bonds_ang": ["N–Si 3.11"]}, {"between": ["an adduct", "an adduct"], "is_a_saddle": true, "energy_kJ_per_mol": -2.0, "changing_bonds_ang": ["N–H 1.49", "F–H 1.42", "F–H 1.21", "O–H 1.14", "O–H 1.04", "O–H 1.10"]}, {"between": ["the reactants' complex", "an adduct"], "is_a_saddle": true, "energy_kJ_per_mol": 21.3, "changing_bonds_ang": ["Si–O 2.34"]}, {"between": ["the reactants' complex", "an adduct"], "is_a_saddle": true, "energy_kJ_per_mol": 38.3, "changing_bonds_ang": ["Si–O 2.21", "F–H 1.04", "O–H 1.35"]}]}, "starts_in_the_search": 8745, "series": ["SiF₃ bound to N, in which what changes is the group that leaves", "SiF₃–N(CH₃)SiH₃ with each etchant"], "structures_ang": {"the separate cluster": ["C -1.353 0.656 0.181", "N -0.019 0.011 0.010", "Si -0.064 -1.635 -0.594", "Si 1.324 0.924 0.390", "F 2.676 0.118 0.168", "F 1.345 1.439 1.900", "F 1.455 2.268 -0.460", "H -1.980 0.064 0.866", "H -1.257 1.666 0.606", "H -1.867 0.746 -0.789", "H -0.738 -1.652 -1.915", "H -0.845 -2.475 0.345", "H 1.324 -2.130 -0.708"], "the reactants' complex": ["C 2.098 0.458 1.597", "N 0.618 0.304 1.670", "Si 0.063 -1.237 2.294", "Si -0.320 1.556 1.089", "F 0.108 2.963 1.719", "F -0.213 1.832 -0.479", "F -1.863 1.385 1.428", "F 0.410 0.272 -3.613", "O -2.264 0.461 -2.813", "O 0.940 -1.113 -1.706", "O -1.468 -0.939 -0.582", "H 2.544 0.376 2.601", "H 2.540 -0.317 0.950", "H 2.379 1.437 1.183", "H 0.443 -2.338 1.378", "H -1.400 -1.190 2.483", "H 0.743 -1.466 3.594", "H 0.678 -0.301 -2.808", "H -1.367 0.513 -3.202", "H -2.509 1.380 -2.624", "H 1.603 -0.705 -1.127", "H 0.084 -1.114 -1.189", "H -1.879 -0.450 -1.337", "H -1.966 -1.766 -0.506"], "saddle 1": ["C 0.968 1.131 2.030", "N 0.968 -0.152 1.275", "Si -0.441 -1.163 1.528", "Si 2.315 -0.537 0.343", "F 2.806 -2.058 0.348", "F 3.564 0.187 1.078", "F 2.500 0.088 -1.120", "F 0.612 -1.677 -0.951", "O -3.179 -0.624 -1.878", "O -0.591 -0.132 -2.248", "O -0.106 2.271 -1.221", "H -0.023 1.608 1.969", "H 1.214 0.975 3.093", "H 1.694 1.840 1.610", "H -0.890 -0.849 2.911", "H -0.112 -2.602 1.465", "H -1.570 -0.839 0.625", "H 0.008 -0.904 -1.606", "H -3.519 -1.356 -2.419", "H -3.268 -0.933 -0.961", "H -1.568 -0.323 -2.134", "H -0.431 0.781 -1.867", "H -0.656 2.974 -1.601", "H -0.297 2.295 -0.270"], "intermediate 1": ["C 1.190 0.829 0.837", "N 0.606 -0.530 0.977", "Si 1.730 -1.833 1.358", "Si -1.072 -0.760 1.387", "F -1.615 -0.739 2.933", "F -2.208 -1.050 0.239", "F -0.811 -2.438 1.520", "F -1.450 0.906 1.277", "O -0.636 1.178 -2.800", "O 0.518 -0.851 -1.890", "O -2.084 2.166 -1.007", "H 1.192 1.381 1.790", "H 0.633 1.421 0.100", "H 2.229 0.754 0.486", "H 1.592 -2.993 0.448", "H 3.088 -1.266 1.155", "H 1.648 -2.297 2.765", "H -1.916 3.113 -0.882", "H -0.154 0.323 -2.415", "H 0.049 1.820 -3.057", "H 0.049 -1.665 -2.133", "H 0.509 -0.822 -0.900", "H -1.861 1.740 -0.147", "H -1.225 1.616 -2.043"], "saddle 2": ["C 1.657 0.747 1.042", "N 0.729 -0.352 0.607", "Si 1.607 -1.895 0.330", "Si -0.838 -0.451 1.474", "F -0.755 -2.139 1.516", "F -0.876 -0.419 3.103", "F -2.207 -0.583 0.577", "F -1.045 1.230 1.458", "O -1.898 -1.089 -2.282", "O -0.997 2.732 -0.902", "O 0.146 0.491 -1.710", "H 1.178 1.721 0.902", "H 2.569 0.717 0.431", "H 1.938 0.634 2.100", "H 2.830 -1.501 -0.408", "H 0.799 -2.788 -0.522", "H 2.002 -2.534 1.604", "H -1.080 2.398 0.013", "H -2.310 -1.072 -1.400", "H -2.575 -0.740 -2.883", "H -0.245 1.400 -1.529", "H -0.418 3.508 -0.838", "H -0.614 -0.074 -2.048", "H 0.406 0.061 -0.636"], "intermediate 2": ["C -0.851 1.374 2.114", "N -0.806 0.903 0.691", "Si -2.150 1.611 -0.318", "Si 0.942 1.007 -0.112", "F 2.442 1.036 -0.850", "F 1.459 -0.094 0.959", "F 1.038 2.574 0.272", "F 0.240 0.574 -1.514", "O 3.101 -1.610 -1.623", "O -1.143 -1.910 0.650", "O 0.655 -2.843 -1.202", "H -0.006 0.948 2.670", "H -0.789 2.469 2.150", "H -1.789 1.049 2.583", "H -3.251 1.920 0.617", "H -2.555 0.594 -1.304", "H -1.640 2.840 -0.956", "H -0.504 -2.247 -0.027", "H 3.791 -1.972 -1.046", "H -0.988 -0.131 0.711", "H 3.045 -0.666 -1.384", "H -2.016 -2.183 0.331", "H 1.521 -2.386 -1.329", "H 0.252 -2.856 -2.083"], "saddle 3": ["C -0.825 1.301 1.970", "N -0.841 0.776 0.563", "Si -2.292 1.391 -0.354", "Si 0.857 0.952 -0.344", "F 2.288 0.866 -1.199", "F 1.477 -0.046 0.785", "F 1.039 2.493 0.110", "F 0.021 0.911 -1.749", "O 3.286 -1.798 -1.478", "O -1.310 -2.054 0.770", "O 0.535 -1.913 -1.217", "H 0.075 0.949 2.485", "H -0.828 2.399 1.958", "H -1.712 0.942 2.507", "H -1.975 2.740 -0.857", "H -3.388 1.452 0.637", "H -2.614 0.431 -1.424", "H -0.953 -2.418 1.594", "H 3.808 -2.117 -0.726", "H -0.993 -0.256 0.655", "H 3.244 -0.831 -1.362", "H -0.606 -2.196 0.095", "H 1.511 -2.021 -1.298", "H 0.195 -1.955 -2.123"], "intermediate 3": ["C 0.224 -0.042 -3.057", "N -0.088 0.413 -1.664", "Si 0.815 1.941 -1.269", "Si 0.018 -0.992 -0.280", "F 1.223 -1.780 -1.111", "F 0.007 -2.132 0.970", "F -1.220 -1.786 -1.079", "F 1.108 -0.026 0.560", "O -1.322 -0.012 0.597", "O 0.600 -1.385 3.560", "O -0.893 0.798 2.972", "H -0.071 0.732 -3.779", "H 1.299 -0.236 -3.151", "H -0.326 -0.965 -3.272", "H 0.327 2.490 0.007", "H 0.490 2.874 -2.373", "H 2.257 1.639 -1.283", "H 0.202 -2.007 4.188", "H -1.084 0.663 -1.665", "H -2.205 -0.415 0.585", "H -1.141 0.346 1.550", "H 0.441 -1.776 2.676", "H -0.340 1.595 2.993", "H -0.322 0.065 3.325"], "saddle 4": ["C 1.052 -0.691 -1.542", "N 1.236 -1.107 -0.152", "Si 2.389 -0.359 0.884", "Si -1.649 -1.105 1.136", "F -0.918 -1.758 2.501", "F -1.308 -2.492 0.325", "F -2.152 -0.427 -0.327", "F -3.165 -1.262 1.711", "O -1.028 0.419 1.550", "O -0.473 2.395 0.112", "O -1.644 1.670 -1.993", "H 0.090 -1.058 -1.929", "H 1.033 0.408 -1.603", "H 1.852 -1.049 -2.218", "H 3.817 -0.537 0.479", "H 2.135 1.105 0.895", "H 2.226 -0.927 2.244", "H -1.045 1.471 -2.730", "H -0.553 0.440 2.395", "H -0.688 1.569 0.726", "H -0.896 2.173 -0.819", "H 0.495 2.432 0.001", "H -1.902 0.800 -1.623", "H 1.099 -2.109 -0.026"], "the products' complex": ["C -1.435 -0.217 -2.258", "N -0.390 -0.296 -1.195", "Si 1.317 0.096 -1.723", "Si -0.011 2.064 1.902", "F 1.075 0.909 1.259", "F 1.067 3.239 1.554", "F -1.074 3.203 2.546", "F 0.142 1.358 3.366", "O 1.200 -1.723 2.094", "O -0.245 -2.810 0.041", "O -1.128 1.545 0.785", "H -1.224 -0.961 -3.036", "H -2.415 -0.420 -1.807", "H -1.436 0.788 -2.700", "H 2.231 -0.575 -0.786", "H 1.432 1.566 -1.716", "H 1.428 -0.454 -3.088", "H 0.267 -2.502 0.831", "H 1.214 -0.778 1.840", "H 2.130 -1.996 2.090", "H -0.407 -1.256 -0.763", "H -1.089 -3.131 0.393", "H -1.984 1.997 0.794", "H -0.666 0.355 -0.422"]}, "run_times": ["search by a learned potential (OrbMol-v2) plus a model of solvation (24 atoms): 886 s on 32 vCPUs (AMD EPYC).", "convergence of saddles, with the descents to their ends, by B3LYP-D4 in C-PCM water, in PySCF, 9 runs (24 atoms): 297 to 1,737 s each on 8 vCPUs (AMD EPYC, Intel Xeon).", "relaxation of the lowest candidates by B3LYP-D4 in C-PCM water, in PySCF, 6 runs (24 atoms): 57 to 452 s each on 8 vCPUs (AMD EPYC, Intel Xeon).", "vibrations by B3LYP-D4 in C-PCM water, in PySCF, 10 runs (13 to 24 atoms): 160 to 876 s each on 16 vCPUs (AMD EPYC, Intel Xeon).", "def2-TZVPD single points in PySCF, in four functionals in SMD water, and in ωB97M-V also in C-PCM and a vacuum, 19 runs (2 to 24 atoms): 11 to 900 s each on 4 vCPUs (AMD EPYC, Intel Xeon).", "search by a learned potential (OrbMol-v2) plus a model of solvation, 2 runs (11 to 13 atoms): 49 to 238 s each on 16 vCPUs (AMD EPYC).", "relaxation of the lowest candidates by B3LYP-D4 in C-PCM water, in PySCF, 5 runs (2 to 13 atoms): 12 to 237 s each on 4 vCPUs (AMD EPYC, Intel Xeon).", "vibrations by B3LYP-D4 in C-PCM water, in PySCF, 4 runs (2 to 11 atoms): 7 to 113 s each on 4 vCPUs (AMD EPYC).", "search by a learned potential (OrbMol-v2) plus a model of solvation, 3 runs (2 to 10 atoms): 11 to 29 s each on 4 vCPUs (AMD EPYC, Intel Xeon)."]}